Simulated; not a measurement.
{"formula": "Y2ZrGe2", "space_group": "P4/mbm", "property": "electric field gradients and quadrupole couplings", "method": {"name": "r²SCAN", "program": "dft", "known_error": "In our tests on 74 crystals, none a known magnet or with a U, 83 quadrupole couplings lay typically 10% from the measured ones, but small ones can be far off, and in four salts with nearly degenerate d orbitals Fe's Mössbauer splittings were mostly 1.6 to 3 times too large."}, "notes": ["The gradients are for atoms at rest. Vzz is the tensor's principal value of largest size. A coupling is the size of eQVzz/h, for the isotope's tabulated quadrupole moment Q (Stone, IAEA, INDC(NDS)-0833, 2021).", "The gradients are those of the magnetic state, whose order, uneven filling of the orbitals or slight distortion can give a site a gradient or an asymmetry that the structure's symmetry forbids. Where it makes a site's atoms differ, the largest is given. An NQR line leaves out the hyperfine field of that order, which would split it.", "The remaining notes are on the crystal's structure and ground state.", "r²SCAN can give a metal moments that are too large, or that the real one lacks, and can choose the wrong order."], "caution": "Some of these results are doubtful; see the notes after them.", "values": {"sites": {"Y": {"Vzz_1e21_V_per_m2": -0.66, "asymmetry": 0.13}, "Zr": {"Vzz_1e21_V_per_m2": 4.48, "asymmetry": 0.0, "isotope": "91Zr", "quadrupole_coupling_size_MHz": 19.1, "highest_NQR_line_MHz": 5.72}, "Ge": {"Vzz_1e21_V_per_m2": 9.84, "asymmetry": 0.3, "Vzz_axis": "at right angles to c (towards a neighbouring Ge)", "isotope": "73Ge", "quadrupole_coupling_size_MHz": 46.6, "highest_NQR_line_MHz": 7.72}}}, "structure": {"cell": {"a": 7.378, "c": 4.22}, "sites": [["Y", "4g", 0.1763, 0.6763, 0], ["Zr", "2b", 0, 0, 0.5], ["Ge", "4h", 0.375, 0.875, 0.5]], "relaxed_in": "r²SCAN", "starting_structure": "a calculated one from the Alexandria database"}, "ground_state": {"method": "r²SCAN", "program": "dft", "energy_above_hull_meV_per_atom": 99, "magnetic_order": "antiferromagnetic"}, "notes_on_the_results": {"notes": ["By Löwdin's projections, Ge's p orbital along the axis of Vzz holds 0.91 electrons, and the two across it 1.15 each on average. These counts move charge from anions to cations, so they compare only between sites with like neighbours, and to about 0.03 electron. In our tests such counts followed large changes of a gradient, but not always those of about 10%.", "At Y and Zr, a coarser mesh of k-points may change the gradient by up to a quarter, or by 0.04 × 10²¹ V/m² where it is small."]}, "run_times": {"this_property": ["r²SCAN single point with electric field gradients, 2 runs (20 atoms, spin-polarised): 33 s (192 k-points) and 60 s (400 k-points) on 16 vCPUs.", "r²SCAN single point (20 atoms, 192 k-points, spin-polarised): 40 s on 16 vCPUs (AMD EPYC).", "Together these used 35 vCPU-minutes."]}}